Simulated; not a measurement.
{"formula": "WCoSi", "space_group": "Pnma", "property": "a calculation that gave no result", "of": {"calculation": "magnetocrystalline anisotropy", "settings": {"functional": "r2SCAN", "self-consistent": false}}, "method": {"name": "magnetocrystalline anisotropy, for the crystal as relaxed in r²SCAN", "program": "dft"}, "notes": ["The remaining notes are on the crystal's structure and ground state.", "r²SCAN puts the magnetic metals Cr, Fe and Co too low in energy beside many of their compounds, so one that has been made can seem unstable, most of all where that element is among its competing phases."], "caution": "The crystal's structure or ground state is in some doubt; see the notes after the results.", "structure": {"cell": {"a": 6.037, "b": 3.574, "c": 6.876}, "sites": [["W", "4c", 0.0242, 0.25, 0.1681], ["Co", "4c", 0.1471, 0.25, 0.5623], ["Si", "4c", 0.2794, 0.25, 0.876]], "relaxed_in": "r²SCAN", "starting_structure": "a calculated one from the Open Quantum Materials Database"}, "ground_state": {"method": "r²SCAN", "program": "dft", "energy_above_hull_meV_per_atom": 85, "magnetic_order": "antiferromagnetic", "kind_of_order_is_decided_in_this_method": false}, "notes_on_the_results": {"notes": ["The anisotropy is not settled, since spin–orbit coupling cants the spins or mixes the levels too strongly for second variation to hold. Second variation gives K = 0.043 MJ/m³, which isn't given as a value. Spin–orbit coupling is added to the collinear state by second variation. In r²SCAN the spin moments within atomic spheres are W ±0.04, Co ±0.36 μB. The finest k-mesh has 6,912 points, with 90 empty bands and a smearing of 0.1 eV.", "The remaining notes are on the crystal's structure and ground state.", "The crystal lies 85 meV per atom above another structure of this formula, one from our own calculations in space group Ama2.", "The magnetic order is undecided, since the lowest states are too close to rank with confidence. DFT often gives a metal weak moments that the real one lacks, so this one's may not be real."]}, "run_times": {"this_calculation": ["r²SCAN single point with force-theorem magnetic anisotropy, 3 runs (12 atoms, 256 k-points, spin-polarised): from 57 s to 6.7 min (6,912-point k-mesh for the non-self-consistent bands) on 16 vCPUs (AMD EPYC), summing to 10 min.", "pymatgen, Ewald sums of magnetic dipoles: 1 s on 4 vCPUs (AMD EPYC).", "Together these used 2.8 vCPU-hours."]}}